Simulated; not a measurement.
{"formula": "FePt", "space_group": "C2/m", "property": "optical response and colour of a metal", "method": {"name": "r²SCAN", "program": "dft", "known_error": "In our tests on 21 metals, its reflectance near 633 nm missed the measured one by 4 percentage points in the median, but by 19 to 28 in copper, TiN and AuAl₂, and in an earlier test by 38 in VN."}, "notes": ["The spectrum is that of independent particles, without local fields or spin–orbit coupling. The free electrons' damping isn't calculated, but taken as 0.1 eV. The transitions between bands are smeared by 0.1 eV, and their lifetimes, which would smooth peaks and dips, are left out.", "A reflectance is a flat surface's at normal incidence, and the colour is that of its mirror reflection in daylight. They and ε are means over polarisations. The film is free-standing and has that mean ε, and the sunlight is AM1.5G. The sphere is far smaller than the wavelength, and a value for a range is a mean over photon energy.", "These are the figures of the magnetic order that is given, and can change much with that order. The plasma energy and colour can be far off if the moments are false.", "The lowest plasmon is taken as the first energy at which ε₁ rises through zero with an ε₂ under 2, or under 5 if that zero is sharp.", "The remaining notes are on the crystal's structure and ground state.", "r²SCAN puts the magnetic metals Cr, Fe and Co too low in energy beside many of their compounds, so one that has been made can seem unstable, most of all where that element is among its competing phases.", "r²SCAN can give a metal moments that are too large, or that the real one lacks, and can choose the wrong order."], "caution": "The crystal's structure or ground state is in some doubt; see the notes after the results.", "structure": {"cell": {"a": 8.945, "b": 2.727, "c": 4.655, "beta": 99.57}, "sites": [["Fe", "4i", 0.123, 0, 0.3547], ["Pt", "4i", 0.3759, 0, 0.1531]], "relaxed_in": "r²SCAN", "starting_structure": "a calculated one from the Alexandria database"}, "values": {"unscreened_plasma_energy_of_free_electrons_eV": 5.93, "least_unscreened_plasma_energy_over_polarisations_eV": 5.15, "polarisation_of_plasmon_and_onset": "in the direction in which the crystal conducts best", "lowest_plasmon_eV": null, "interband_onset_eV": null, "reflectance_percent": {"450 nm": 58, "550 nm": 57, "633 nm": 63, "650 nm": 64}, "permittivity_at_633_nm": {"ε1": -7.4, "ε2": 25}, "interband_ε2": {"0.5 eV": 46, "0.75 eV": 39, "1 eV": 31, "1.25 eV": 28, "1.5 eV": 29, "2 eV": 23, "3 eV": 16, "5 eV": 7.1}, "plasmonic_quality_−ε1/ε2_at_633_nm": 0.3, "colour_CIELAB": {"L*": 81, "a*": 3, "b*": 0, "C*": 3}, "sunlight_absorbed_by_an_opaque_piece_percent": 36, "daylight_through_a_10_nm_film_percent": 20, "width_of_hyperbolic_range_eV": 0.0, "absorption_of_a_small_sphere_in_water_um2_per_um3": {"400 to 700 nm": 13, "700 to 1350 nm": 4.5}, "mean_interband_ε2_from_800_to_2500_nm": 34}, "ground_state": {"method": "r²SCAN", "program": "dft", "energy_above_hull_meV_per_atom": 63, "magnetic_order": "ferromagnetic"}, "notes_on_the_results": {"notes": ["The free electrons' plasma energy is 5.93 eV (6.8 along b, 5.7 nearly perpendicular to the bc plane and 5.2 at 5° from c). The plasmon is given for light polarised in the direction in which the crystal conducts best. That polarisation's ε₁ first rises through zero at 8.14 eV, but with an ε₂ of 3.8 that is too damped to count as a plasmon. With such a loss a zero counts only if its width is under a fifth of its energy, and this one's width is more than that energy. That polarisation has no plasmon up to 24 eV.", "For light polarised in the direction in which the crystal conducts best, the ε₂ of the transitions between bands is already over 1 at 0.3 eV, the lowest energy that is looked at, so no onset is given.", "At 633 nm, depending on the polarisation, the reflectance runs from 60 to 65%, a contrast of 5 points.", "The absorption of a small sphere of it in water has no strong, clear peak between 0.5 and 5 eV, but rises to 74 μm² per μm³ by 5 eV. The sphere's plasmon needs ε₁ near −3.5 and a small ε₂.", "From 7.14 eV to 7.53 eV, ε₁ is negative for one polarisation and positive for another, and that is the widest of several such stretches. But to count as hyperbolic it has to be larger in size than ε₂ in both, and no such range is 0.05 eV wide. Within that stretch it comes nearest at 7.44 eV, where ε is −0.58 + 4.3i along b and 0.70 + 5.1i at 21° from c.", "The remaining notes are on the crystal's structure and ground state.", "The crystal lies 63 meV per atom above another structure of this formula, a measured one (COD 1540807) in space group P4/mmm."]}, "run_times": {"this_property": ["r²SCAN single point with independent-particle optics (4 atoms, 3,960 k-points, 1,980-point k-mesh for the optics, 79 bands, k·p interpolation between the k-points, spin-polarised): 86 s on 16 vCPUs (AMD EPYC)."]}}